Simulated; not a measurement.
{"formula": "NiPt9Al2", "space_group": "P4/mmm", "property": "orbital make-up of the electronic states", "method": {"name": "r²SCAN, with Löwdin's projections of the states", "program": "our DFT code", "known_error": "In our tests on 61 crystals, our DFT code and VASP agreed within 0.05 eV on a centre and 1 point on a share nine times in ten, but another choice of orbitals often changes a share by 10 to 60% of itself, and typically moves a centre by 0.1 eV, or by 0.3 for an early metal's d and 0.7 for a metal's p."}, "notes": ["Our DFT code projects the states on free atoms' orbitals, made orthogonal by Löwdin's method, and our own script averages over energy, so counts and shares are approximate.", "A shell's centre is the mean energy of the middle 80% of its filled states, over all its element's atoms, and its marks are the means around their 10% and 90% points. Its count includes its share of the bonds, so a formally empty shell has one too.", "Energies are from the Fermi level, and states are counted down to −12 eV, or −17 for Al 3p. A shell may have gaps between its marks, so its centre is a mean and needn't be a level. Weight in a distant band can pull a mark far out, and the centre too.", "Densities of states are of both spins, and are converged to about 5%, except beside narrow peaks and in dips. Those at the Fermi level are averaged over about 0.1 eV, so beside a steep edge they take in its tail.", "The rest of the states lies in shells that aren't named, such as most elements' outer s, or in no orbital, as between the atoms. Most metals' empty p shells aren't projected on, so their neighbours' counts and shares take in part of that weight.", "These states are calculated without spin–orbit coupling, which would split Pt 5d.", "The remaining notes are on the crystal's structure and ground state.", "r²SCAN can give a metal moments that are too large, or that the real one lacks, and can choose the wrong order."], "caution": "The crystal's structure or ground state is in some doubt; see the notes after the results.", "values": {"filled_shells": {"Ni 3d": {"electrons_per_atom": 8.7, "centre_eV": -2.09, "lower_mark_eV": -4.3, "upper_mark_eV": -0.4}, "Pt 5d": {"electrons_per_atom": 8.9, "centre_eV": -3.64, "lower_mark_eV": -6.3, "upper_mark_eV": -1.1}, "Al 3p": {"electrons_per_atom": 2.1, "centre_eV": -5.12, "lower_mark_eV": -8.1, "upper_mark_eV": -1.7}}, "states_at_the_fermi_level_per_eV_per_atom": 0.9, "mean_states_per_eV_per_atom_in_ranges_from_the_fermi_level": {"−1.5 to 0 eV": 0.95, "−0.3 to 0 eV": 0.93, "0 to 0.3 eV": 0.82, "0 to 1.5 eV": 0.38}, "shares_at_the_fermi_level_percent": {"Pt 5d": 73, "Ni 3d": 15, "Al 3p": 2, "the rest": 11}, "states_at_the_fermi_level_per_eV_per_atom_of_its_element": {"Ni 3d": 1.59, "Pt 5d": 0.87, "Al 3p": 0.11}}, "structure": {"cell": {"a": 3.879, "c": 11.643}, "sites": [["Ni", "1a", 0, 0, 0], ["Pt", "1c", 0.5, 0.5, 0], ["Pt", "2e", 0, 0.5, 0.5], ["Pt", "2h", 0.5, 0.5, 0.3332], ["Pt", "4i", 0, 0.5, 0.1658], ["Al", "2g", 0, 0, 0.3306]], "relaxed_in": "r²SCAN", "starting_structure": "a calculated one from the Alexandria database"}, "ground_state": {"method": "r²SCAN", "program": "our DFT code", "energy_above_hull_meV_per_atom": 33, "magnetic_order": "ferromagnetic", "kind_of_order_is_decided_in_this_method": false}, "notes_on_the_results": {"notes": ["Within 1.5 eV of the Fermi level the density of states, per eV and atom and averaged over about 0.1 eV, is highest (1.24) at −1.20 eV. Within 1.5 eV of the Fermi level it is lowest (0.098) at +1.20 eV.", "The remaining notes are on the crystal's structure and ground state.", "The magnetic order is undecided, since the lowest states are too close to rank with confidence.", "A distortion to a lower symmetry shifts atoms by up to 0.02 Å, which is averaged out in the structure that is given."]}, "run_times": {"this_property": ["Our DFT code, r²SCAN single point with density of states (24 atoms, 135 k-points, 918-point k-mesh for the density of states, spin-polarised): 2.4 min on 16 vCPUs (AMD EPYC)."]}}